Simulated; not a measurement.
{"formula": "UZr2F11", "space_group": "Ibam", "property": "magnetic ground state among collinear orders", "method": {"name": "r²SCAN+U (U = 1 eV on uranium)", "program": "dft", "known_error": "On oxides and halides of Ce and uranium we have tested it on only two measured magnets, which are too few to give its error."}, "notes": ["The moments are spins alone, and a site's is that within a sphere whose radius is about 0.4 of its atom's shortest bond.", "The values with spin–orbit coupling rest on a further run, with no atom moved and the spins started along c. All the others leave it out. A small change in an actinide's spin doesn't show that the coupling matters little.", "The moments on uranium are the spins alone, without the orbital moment, which opposes the spin and is usually as large or larger. The real moments on uranium, and their order, may be quite different, or they may vanish.", "In our tests on UO₂, CeO₂ and CeF₃, the gap in r²SCAN+U was about 1 to 3 eV too narrow (against the measured gaps in Chen and Kaltsoyannis, J. Phys. Chem. C 126, 11426, 2022; Lukens et al., Chemical Science, 2023; and Itoh et al., Journal of Luminescence, 2009).", "With spin–orbit coupling a gap in r²SCAN+U is usually too narrow, so it needn't be nearer the real one than the gap without."], "caution": "Some of these results are doubtful; see the notes after them.", "values": {"magnetic_order": "antiferromagnetic", "kind_of_order_is_decided_in_this_method": false, "net_moment_μB_per_formula_unit": 0.0, "site_moments_μB": {"U": [2.54, -2.54]}, "with_spin_orbit": {"sizes_of_spin_moments_μB": {"U": 2.43}}, "without_it_on_the_same_k_points": {"sizes_of_spin_moments_μB": {"U": 2.54}}, "list_of_orders": [{"order": "the ground state's order (spins opposed in all of the U–U pairs at 5.54 Å and all at 6.41 Å)", "energy_meV_per_magnetic_atom": -0.3}, {"order": "spins opposed in all of the U–U pairs at 5.54 Å and half at 6.41 Å", "energy_meV_per_magnetic_atom": -0.2}, {"order": "spins opposed in all of the U–U pairs at 5.54 Å and none at 6.41 Å", "energy_meV_per_magnetic_atom": -0.2}, {"order": "spins opposed in half of the U–U pairs at 5.54 Å and half at 6.41 Å", "energy_meV_per_magnetic_atom": 0.0}, {"order": "parallel spins", "energy_meV_per_magnetic_atom": 0}]}, "structure": {"cell": {"a": 7.821, "b": 10.147, "c": 11.07}, "sites": [["U", "4a", 0, 0, 0.25], ["Zr", "8j", 0.1319, 0.3197, 0], ["F", "4d", 0.5, 0, 0], ["F", "8j", 0.1303, 0.7202, 0], ["F", "16k", 0.1032, 0.1875, 0.1365], ["F", "16k", 0.2372, 0.0763, 0.3719]], "relaxed_in": "r²SCAN+U (U = 1 eV on uranium)", "starting_structure": "a calculated one from the Alexandria database"}, "ground_state": {"method": "r²SCAN+U", "program": "dft", "energy_above_hull_meV_per_atom": 13}, "notes_on_the_results": {"notes": ["By their coarse meshes of k-points, the list's energies can be several meV off.", "The lowest orders that were compared lie within 1 meV per magnetic atom of each other, so in this method the crystal would order only below about 10 K, if at all, unless other pairs of spins couple more strongly.", "The magnetic order is undecided, since the lowest states are too close to rank with confidence. One of them has a net moment of 3.0 μB per formula unit, and the values are for another. Spins are opposed in all of the U–U pairs at 5.54 Å and in all at 6.41 Å. The spins form alternating (011) layers, 3.7 Å apart.", "This is the lowest state found from eight collinear starts. The list's distances and energies, per U, are from rougher runs with fewer k-points, on the structure relaxed from parallel spins. With the full k-points, and relaxed only where that promised a gain, this state lies 0.3 meV per U below parallel spins. Relaxing this order promised next to no gain, so its structure is the one to which the parallel start relaxed. The list leaves out further states, from +0.1 up.", "The electrons with a U may settle in several states, and this is the lowest that a search found in this cell."]}}